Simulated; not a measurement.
{"formula": "MgMoNi14", "space_group": "P4/mmm", "property": "magnetic ground state among collinear orders", "method": {"name": "r²SCAN", "program": "dft", "known_error": "On metals of V to Ni other than oxides and halides in our tests, it told rightly whether a magnet has a net moment or is an antiferromagnet in 82 of 96, made strong magnets' net moments 14% too large on average, and gave moments to 13 of 22 that have no magnetic order. Its competing phases and elements may have used any of our builds. Put on one zero, their energies agreed within 0.13 meV per atom in nine of ten, but about one magnetic run in fifty ended in another state."}, "notes": ["The moments are spins alone, and a site's is that within a sphere whose radius is about 0.4 of its atom's shortest bond.", "A label such as Ni1 counts that element's sites, in the structure's order.", "Moments that are too large can reverse the polarisation's sign, as they do in iron.", "In our tests r²SCAN made most magnetic metals' net moments too large, a few by over half. A weak moment can be several times too large, and even a large one may not be real."], "caution": "Some of these results are doubtful; see the notes after them.", "structure": {"cell": {"a": 5.001, "c": 7.072}, "sites": [["Mg", "1a", 0, 0, 0], ["Mo", "1c", 0.5, 0.5, 0], ["Ni", "1b", 0, 0, 0.5], ["Ni", "1d", 0.5, 0.5, 0.5], ["Ni", "2e", 0, 0.5, 0.5], ["Ni", "2f", 0, 0.5, 0], ["Ni", "8r", 0.2523, 0.2523, 0.2586]], "relaxed_in": "r²SCAN", "starting_structure": "a calculated one from the Alexandria database"}, "values": {"magnetic_order": "ferromagnetic", "kind_of_order_is_decided_in_this_method": true, "net_moment_μB_per_formula_unit": 6.86, "magnetisation_T": 0.45, "site_moments_μB": {"Mo": -0.04, "Ni1": 0.78, "Ni2": 1.01, "Ni3": 0.73, "Ni4": 0.17, "Ni5": 0.51}, "spin_polarisation_at_fermi_level_percent": -77, "list_of_orders": [{"order": "parallel spins", "energy_meV_per_magnetic_atom": 0}, {"order": "spins opposed in none of the Ni2–Ni5 pairs at 2.45 Å and all of the Ni5–Ni5 pairs at 3.66 Å", "energy_meV_per_magnetic_atom": 6.5}, {"order": "spins opposed in 1/4 of the Ni2–Ni5 pairs at 2.45 Å and none of the Ni5–Ni5 pairs at 3.66 Å (0.2 to 0.9 μB on Ni)", "energy_meV_per_magnetic_atom": 48}]}, "ground_state": {"method": "r²SCAN", "program": "dft", "energy_above_hull_meV_per_atom": 39}, "notes_on_the_results": {"notes": ["By their coarse meshes of k-points, the list's energies can be several meV off.", "The polarisation is averaged over about 0.1 eV, and is negative since it favours the minority spin.", "This is the lowest state found from 19 collinear starts. The list's distances and energies, per magnetic atom, are from rougher runs with fewer k-points, on the structure relaxed from parallel spins. With the two compared states relaxed and with the full k-points, the best other state lies 6.4 meV per magnetic atom higher. The list leaves out the state without moments, which lies at +62. The atoms that count as magnetic here are 6/7 of the Ni."]}}